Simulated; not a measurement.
{"formula": "Sr2MgSn6", "space_group": "P-3m1", "property": "relaxed structure and formation energy", "method": {"name": "r²SCAN", "program": "dft", "known_error": "On alloys and other crystals with few anions or none in our tests, it missed measured formation enthalpies by 0.05 eV per atom and volumes by 1.5% on average. Its competing phases and elements may have used any of our builds. Put on one zero, their energies agreed within 0.13 meV per atom in nine of ten, but about one magnetic run in fifty ended in another state."}, "notes": ["A learned potential took the relaxation's first steps, and DFT finished it. No distortion of lower symmetry was looked for, except any that an order of spins or orbitals brings, so the crystal may be unstable against one.", "The values with spin–orbit coupling rest on a further run, with no atom moved. All the others leave it out.", "The hull is built from a list of measured and predicted phases of these elements, in the same method. Most of those were relaxed by a learned potential and then loosely by DFT, which in a few left the potential's cell as it was.", "The states at the Fermi level are averaged over about 0.1 eV.", "The formation energy is relative to fcc Sr (ferromagnetic in r²SCAN, unlike the real metal; the moments lower that metal by about 8 meV per Sr atom), hcp Mg and grey Sn.", "Our list of phases has no other structure of this formula, so none was compared.", "r²SCAN puts grey tin, the reference for Sn, about 0.1 eV per atom too far below white tin, the metal (against the real difference in Mehl et al., arXiv:2010.07168). So a metal's formation energy can be about 0.1 eV too high for each Sn atom, as our fit to measured intermetallics also finds, with a wide scatter. That changes its energy above the hull only where elemental Sn is a competing phase."], "values": {"formation_energy_eV_per_atom": -0.392, "energy_above_hull_meV_per_atom": 54, "cohesive_energy_eV_per_atom": 3.15, "band_gap_eV": 0.0, "states_at_fermi_level_per_eV_per_atom": 0.41, "unenhanced_sommerfeld_coefficient_mJ_per_K2_per_mol_of_atoms": 0.97, "density_g_per_cm3": 5.81, "volume_Å3_per_atom": 28.96, "magnetic_order": "none", "formation_energy_with_spin_orbit_eV_per_atom": -0.392, "band_gap_with_spin_orbit_eV": 0.0, "states_at_fermi_level_with_spin_orbit_per_eV_per_atom": 0.41, "dimensions_of_bonding": 3, "is_polar": false, "nearest_neighbours_Å": {"Mg–Sn": 3.02, "Sr–Sn": 3.57}, "neighbours": {"Sr": "12 Sn (3 at 3.57, 3 at 3.61 and 6 at 3.64 Å)", "Mg": "6 Sn at 3.02 Å [octahedron, angles 79 to 101°]", "Sn": "1 Mg at 3.02 Å, 4 Sn (2 at 3.03 and 2 at 3.15 Å) and 4 Sr (1 at 3.57, 1 at 3.61 and 2 at 3.64 Å)"}, "lowest_mixture_of_other_formulas": [{"formula": "SrSn2", "space_group": "P6_3mc", "share_of_atoms": 0.667, "formation_energy_eV_per_atom": -0.604, "structure_is_by_analogy": true}, {"formula": "Mg2Sn", "space_group": "Fm-3m", "share_of_atoms": 0.167, "formation_energy_eV_per_atom": -0.26, "structure_is_from": "the Materials Project"}, {"formula": "Sn", "share_of_atoms": 0.167}], "energy_above_that_mixture_meV_per_atom": 54}, "structure": {"cell": {"a": 6.968, "c": 6.199}, "sites": [["Sr", "2d", "1/3", "2/3", 0.1636], ["Mg", "1a", 0, 0, 0], ["Sn", "6i", 0.1828, 0.8172, 0.6675]], "relaxed_in": "r²SCAN", "before_relaxation": {"source": "a calculated one from the Alexandria database", "space_group": "P-3m1", "cell": {"a": 6.967, "c": 6.29}, "sites": [["Sr", "2d", "1/3", "2/3", 0.1684], ["Mg", "1a", 0, 0, 0], ["Sn", "6i", 0.1818, 0.8182, 0.6721]]}}, "notes_on_the_results": {"notes": ["The relaxed crystal is itself among the listed phases, one from Alexandria.", "No moments survive from a start with parallel spins."]}, "run_times": {"relaxation_and_ground_state": ["The learned potential PET-MAD, first guess at the structure, which DFT may not use (9 atoms): 12 s on 4 vCPUs (AMD EPYC).", "r²SCAN single point, 4 runs (9 atoms): from 8 s (150 k-points, light settings) to 14 s (48 k-points, spin-polarised) on 4 vCPUs (AMD EPYC), summing to 46 s.", "r²SCAN relaxation, 2 runs (9 atoms): 11 s (384 k-points, 6 steps) and 13 s (180 k-points, 5 steps) on 16 vCPUs (AMD EPYC).", "r²SCAN single point with band energies (9 atoms, 180 k-points, bands at 114 k-points): 11 s on 16 vCPUs (AMD EPYC).", "r²SCAN single point with density of states (9 atoms, 5×5×5 k-mesh, 10×10×10 k-mesh for the density of states): 9 s on 16 vCPUs (AMD EPYC).", "r²SCAN+SOC single point with density of states (9 atoms, 5×5×5 k-mesh, 10×10×10 k-mesh for the density of states): 23 s on 16 vCPUs (AMD EPYC).", "Together these used 22 vCPU-minutes."]}}